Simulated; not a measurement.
{"formula": "LiAc2NbO6", "space_group": "P2_1/c", "property": "electric field gradients and quadrupole couplings", "method": {"name": "r²SCAN", "program": "dft", "known_error": "In our tests on 74 crystals, 83 quadrupole couplings of various elements lay typically 10% from the measured ones, and within 25% four times in five, though small ones can be far off."}, "notes": ["The gradients are for atoms at rest. Vzz is the tensor's principal value of largest size. A coupling is the size of eQVzz/h, for the isotope's tabulated quadrupole moment Q (Stone, IAEA, INDC(NDS)-0833, 2021). A site's number counts its element's sites in the structure's order.", "We haven't compared a gradient at Ac with measurement, so the known error doesn't cover it.", "The values leave out spin–orbit coupling.", "The remaining notes are on the crystal's structure and ground state.", "In a wide-gap oxide of Ti, V, Nb, Ta, Mo or W, the gap in r²SCAN is typically 0 to 15% below the measured edge of absorption, by our tests."], "caution": "Some of these results are doubtful; see the notes after them.", "values": {"sites": {"Li": {"Vzz_1e21_V_per_m2": -0.048, "asymmetry": 0.84, "isotope": "7Li", "quadrupole_coupling_size_MHz": 0.046, "highest_NQR_line_MHz": 0.026}, "Ac": {"Vzz_1e21_V_per_m2": -22.0, "asymmetry": 0.47}, "Nb": {"Vzz_1e21_V_per_m2": 1.08, "asymmetry": 0.97, "Vzz_axis": "at 60° to its shortest bond (to O)", "isotope": "93Nb", "quadrupole_coupling_size_MHz": 8.33, "highest_NQR_line_MHz": 1.28}, "O1": {"Vzz_1e21_V_per_m2": 1.8, "asymmetry": 0.81, "isotope": "17O", "quadrupole_coupling_size_MHz": 1.12, "highest_NQR_line_MHz": 0.305}, "O2": {"Vzz_1e21_V_per_m2": 1.73, "asymmetry": 0.58, "isotope": "17O", "quadrupole_coupling_size_MHz": 1.07, "highest_NQR_line_MHz": 0.303}, "O3": {"Vzz_1e21_V_per_m2": -1.34, "asymmetry": 1.0, "isotope": "17O", "quadrupole_coupling_size_MHz": 0.826, "highest_NQR_line_MHz": 0.219}}}, "structure": {"cell": {"a": 5.753, "b": 5.764, "c": 9.936, "beta": 125.39}, "sites": [["Li", "2a", 0, 0, 0], ["Ac", "4e", 0.2436, 0.0321, 0.7488], ["Nb", "2d", 0.5, 0, 0.5], ["O", "4e", 0.1904, 0.2052, 0.463], ["O", "4e", 0.2568, 0.7256, 0.4601], ["O", "4e", 0.333, 0.0172, 0.2603]], "relaxed_in": "r²SCAN", "starting_structure": "a calculated one from the Alexandria database"}, "ground_state": {"method": "r²SCAN", "program": "dft", "energy_above_hull_meV_per_atom": 0, "magnetic_order": "none"}, "notes_on_the_results": {"notes": ["By Löwdin's projections, Nb's d orbitals hold 3.09 electrons, and dxy + dx²−y² − (dxz + dyz)/2 − dz² is 0.00, with z along the axis of Vzz. These counts move charge from anions to cations, so they compare only between sites with like neighbours, and to about 0.03 electron. A positive imbalance makes Vzz more positive, but uneven p orbitals, which aren't counted, often outweigh it.", "Where the asymmetry is near 1, Vzz's sign and axis say little."]}, "run_times": {"this_property": ["r²SCAN single point with electric field gradients (20 atoms, 150 k-points): 20 s on 16 vCPUs (Intel Xeon).", "r²SCAN single point (20 atoms, 150 k-points): 11 s on 16 vCPUs (AMD EPYC).", "Together these used 8.3 vCPU-minutes."]}}